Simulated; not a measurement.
{"formula": "LaHfFe10", "space_group": "Pmmm", "property": "magnetocrystalline anisotropy and orbital moments", "method": {"name": "r²SCAN with spin–orbit coupling, in the projected form, by second variation, summed by tetrahedra, without the spins' canting", "program": "dft", "known_error": "On 20 ferromagnetic metals in our tests, given their measured structures and orders, it had the measured easy direction for 16 and the anisotropy constant within a factor of two for 10, but another order can reverse its sign. r²SCAN has no unique form for spins that can tilt. On 60 random magnets with small cells, in the DFT code but with smearing, older PAW data and coarser k-meshes, the spin–orbit part in its multicollinear form, which we trust less, differed from the projected form's by a median of 21%, and had the other sign for 6."}, "notes": ["The anisotropy field is 2K/M, the magnetic hardness is √(K/μ₀M²), and the bound on the energy product is for a coercivity as large as that field.", "With so heavy an element, second variation can be a third off a self-consistent result.", "The anisotropy is for 0 K, and includes the dipolar energy. We haven't tested the orbital moments against measurements.", "An element's sites are numbered as they come in the structure.", "The remaining notes are on the crystal's structure and ground state.", "r²SCAN puts the magnetic metals Cr, Fe and Co too low in energy beside many of their compounds, so one that has been made can seem unstable, most of all where that element is among its competing phases.", "r²SCAN can give a metal moments that are too large, or that the real one lacks, and can choose the wrong order."], "structure": {"cell": {"a": 4.004, "b": 4.992, "c": 8.802}, "sites": [["La", "1a", 0, 0, 0], ["Hf", "1g", 0, 0.5, 0.5], ["Fe", "1d", 0.5, 0, 0.5], ["Fe", "1f", 0.5, 0.5, 0], ["Fe", "2q", 0, 0, 0.3418], ["Fe", "2r", 0, 0.5, 0.1779], ["Fe", "4v", 0.5, 0.2562, 0.2645]], "relaxed_in": "r²SCAN", "starting_structure": "a guess, made by putting other elements into a structure that a learned potential had relaxed, and scaling its cell"}, "values": {"anisotropy_constant_MJ_per_m3": 1.51, "anisotropy_energy_meV_per_magnetic_atom": 0.17, "easy_axis": "c", "hard_axis": "a", "direction_is_clear_of_the_k_point_error": true, "anisotropy_field_T": 2.4, "magnetic_hardness_parameter": 0.88, "bound_on_the_energy_product_kJ_per_m3": 489, "spin_magnetisation_T": 1.57, "orbital_moments_μB": {"spins along c": {"La": -0.015, "Hf": -0.055, "Fe1": 0.04, "Fe2": 0.044, "Fe3": 0.048, "Fe4": 0.034, "Fe5": 0.046}, "spins along b": {"La": -0.014, "Hf": -0.057, "Fe1": 0.044, "Fe2": 0.053, "Fe3": 0.041, "Fe4": 0.045, "Fe5": 0.042}}}, "ground_state": {"method": "r²SCAN", "program": "dft", "energy_above_hull_meV_per_atom": 135, "magnetic_order": "ferrimagnetic"}, "notes_on_the_results": {"notes": ["Spin–orbit coupling is added to the collinear state by second variation. In r²SCAN the spin moments within atomic spheres are La −0.30, Hf −0.53, Fe1 2.57, Fe2 2.79, Fe3 2.64, Fe4 2.66, Fe5 2.70 μB. The magnetic atoms are taken to be those of Fe1, Fe2, Fe3, Fe4 and Fe5.", "The easiest direction is c. Spins along b cost 0.166 meV per magnetic atom more, and along a, the hardest, 0.314. The barrier between the first two is K = 1.51 MJ/m³, to within about 0.04 from the k-points and how they are summed.", "In meV per magnetic atom, the energy along b less that along c is made of +0.159 from spin–orbit coupling in second variation with smearing, +0.008 from removing the smearing and −0.002 from the dipolar fields between the atoms (without a sample's shape). Half the change in each element's spin–orbit energy is La +0.119, Hf +0.021, Fe +0.016. That splits what two elements cause together equally between them, and would add up to the first part if second order were exact.", "Orbital moments are means over a site's atoms, projected on orthogonalised (Löwdin) atomic orbitals, in second variation, and positive where parallel to the atom's spin.", "The dipolar part is summed over the spin density of the run without spin–orbit coupling. It leaves out each atom's field on itself, taking an atom to be all the points that lie nearest to it.", "In its projected form, r²SCAN sees the spin density only along the direction that is being tested, so a tilt of the spins away from that direction has no exchange field. Symmetry lets the spins cant when they lie along some of these directions. The projected form leaves out the energy of that canting, which can exceed the whole anisotropy, and reverse its sign.", "The finest k-mesh has 2,048 points. The directions' energies are summed on it by tetrahedra, which have no smearing but converge more slowly with the k-mesh. The density, the spin and orbital moments and the elements' shares have a Gaussian smearing of 0.1 eV. The PAW data and the cutoff, of 561 eV, are the defaults of the DFT code."]}, "run_times": {"this_property": ["r²SCAN single point (12 atoms, 256 k-points, spin-polarised): 43 s on 8 vCPUs (Intel Xeon).", "NumPy and SciPy, dipolar sum over the spin density: 7 s on 8 vCPUs (Intel Xeon).", "r²SCAN single point with force-theorem magnetic anisotropy, continued from the converged state (12 atoms, 256 k-points, 2,048-point k-mesh for the non-self-consistent bands, spin-polarised): 6.6 min on 8 vCPUs (Intel Xeon).", "Together these used 59 vCPU-minutes."]}}